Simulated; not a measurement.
{"formula": "NiPt", "space_group": "R-3m", "property": "magnetic moments under pressure", "method": {"name": "r²SCAN, from cells of slightly less and more volume with the shape and atoms relaxed, at 0 K", "program": "dft", "known_error": "In our tests of r²SCAN on three strongly magnetic metals, the net moment's fall with pressure was within 12% of the measured one in two of them, but three times too small in YFe₂, and in 29 crystals whose d ln m/d ln V was 1 or more, another meta-GGA found no magnetic order in half, and typically differed by a factor of two in the rest."}, "notes": ["The values leave out spin–orbit coupling.", "The remaining notes are on the crystal's structure and ground state.", "r²SCAN can give a metal moments that are too large, or that the real one lacks, and can choose the wrong order."], "caution": "The crystal's structure or ground state is in some doubt; see the notes after the results.", "values": {"log_moment_slope_with_log_volume": 0.85, "hydrostatic_bulk_modulus_GPa": 220}, "structure": {"cell": {"a": 2.702, "c": 12.707}, "sites": [["Ni", "3a", 0, 0, 0], ["Pt", "3b", 0, 0, 0.5]], "relaxed_in": "r²SCAN", "starting_structure": "a calculated one from the Materials Project"}, "ground_state": {"method": "r²SCAN", "program": "dft", "energy_above_hull_meV_per_atom": 20, "magnetic_order": "ferromagnetic"}, "notes_on_the_results": {"notes": ["With 2% less and more volume (steps of 0.02 in ln V), and the shape and atoms relaxed, in the same magnetic order, the pressure changes by +4.61 and −4.19 GPa, which is a bulk modulus of 220 GPa. Each 1% of volume changes a by 0.31% and c by 0.38%.", "The integral of the spin density's size, which is 0.69 μB per atom, changes by −1.83% when squeezed and by +1.56% when stretched, so d ln m/d ln V is 0.85. The net moment changes by −0.018 and +0.014 μB per formula unit.", "The remaining notes are on the crystal's structure and ground state.", "The crystal lies 20 meV per atom above another structure of this formula, one from the Materials Project in space group P4/mmm."]}, "run_times": {"this_property": ["r²SCAN relaxation in a fixed cell, 7 runs (2 atoms, 8,788 k-points, spin-polarised, 1 step): 10 to 17 s each on 16 vCPUs (AMD EPYC), summing to 91 s."]}}